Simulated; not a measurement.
{"formula": "Yb3SnO", "space_group": "Pm-3m", "property": "band gap", "method": {"name": "HSE06, without phonons or spin–orbit coupling, but for the values that name the coupling", "program": "dft", "known_error": "In our tests HSE06 closed several narrow gaps, of up to 0.3 eV, and an optical one of 0.75 eV. A zero can also be false where the real crystal has a lower symmetry."}, "notes": ["The calculation keeps the crystal's symmetry, so it could miss a gap that needs orbitals or charges to order, or atoms to pair.", "The remaining notes are on the crystal's structure and ground state.", "r²SCAN binds trivalent Yb too weakly, by about 0.6 eV for each Yb atom beyond its usual error, and divalent YbCl₂ by 0.4, in our tests against measurement."], "caution": "The crystal's structure or ground state is in some doubt; see the notes after the results.", "values": {"band_gap_eV": 0.0, "band_gap_with_spin_orbit_eV": 0.0}, "structure": {"cell": {"a": 4.758}, "sites": [["Yb", "3c", 0, 0.5, 0.5], ["Sn", "1a", 0, 0, 0], ["O", "1b", 0.5, 0.5, 0.5]], "relaxed_in": "r²SCAN", "starting_structure": "a measured one from the Crystallography Open Database"}, "ground_state": {"method": "r²SCAN", "program": "dft", "energy_above_hull_meV_per_atom": 0, "band_gap_eV": 0.0, "band_gap_with_spin_orbit_eV": 0.0, "magnetic_order": "none"}, "notes_on_the_results": {"notes": ["When HSE06 is made self-consistent with spin–orbit coupling, there is still no gap.", "The remaining notes are on the crystal's structure and ground state.", "r²SCAN puts ytterbium's filled 4f states too high, which often closes a gap. In that functional the crystal's electrons nearly fill whole bands, so the real one may well be a semiconductor.", "Spin–orbit coupling takes the ground state's density of states at the Fermi level from 0.39 to 8.24 per eV per atom. So large a change may come from a sharp peak, and is then unreliable."]}, "run_times": {"this_property": ["HSE06 single point with band energies (5 atoms, 128 k-points, bands at 1 k-point): 22 s on 16 vCPUs (AMD EPYC).", "r²SCAN+SOC single point with band energies (5 atoms, 256 k-points, with a search for the band edges over many further k-points): 47 s on 16 vCPUs (AMD EPYC).", "HSE06+SOC single point with band energies (5 atoms, 128 k-points, bands at 3 k-points): 3.2 min on 16 vCPUs (AMD EPYC).", "Together these used 69 vCPU-minutes."]}}